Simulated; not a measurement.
{"formula": "CsIn5S8", "space_group": "C2/m", "property": "lattice thermal conductivity", "of": {"temperature_K": 300}, "method": {"name": "the phonons' Boltzmann equation with three-phonon, four-phonon and isotope scattering, and wave-like tunnelling between branches, on forces from r²SCAN", "program": "The DFT code, phono3py 4.13 and FourPhonon 1.3, with our own scripts for the force constants", "known_error": "In our test of r²SCAN near 300 K on 7 crystals with such strongly damped phonons, it was typically a factor of 1.4 from the measured value, and mostly too low."}, "notes": ["The crystal is taken as perfectly ordered, and any mixing of its elements on one kind of site, as in a solid solution, would usually lower the conductivity, and greatly if their masses differ widely.", "The conductivity is a mean over directions, for the perfect lattice as it is at 0 K, whether or not that survives to this temperature.", "The force constants were fitted to the forces in 100 randomly displaced supercells, with Born charges found by perturbation theory with r²SCAN.", "The strongest bonds set the cubic forces' share, which says little of a loosely held atom.", "The carriers' medians are weighted by the heat that each mode carries, and that of the free path needn't be the product of the other two. These medians follow whichever modes still carry the heat, so more scattering can raise them.", "Branches are counted from the lowest at each wavevector.", "The phonons' mesh has 630 wavevectors, and a listed mode's share of the heat is that of all its equivalent wavevectors together. The modes nearest Γ also stand for the longer waves that the mesh misses, so their shares, and those of the lowest frequencies, depend on the mesh. The four-phonon rates are sampled at random, so the lifetime and share of a mode that is scattered mostly that way can be far off.", "Tunnelling between branches is in the conductivity, and is left out of the shares of the heat and of the medians.", "An element's sites are numbered in the order in which the structure lists them.", "Wavevectors q are in the reciprocal axes of the conventional cell.", "The remaining notes are on the crystal's structure and ground state.", "The gap in r²SCAN is typically 20 to 30% too narrow, by our tests."], "caution": "Some of these results are doubtful; see the notes after them.", "structure": {"cell": {"a": 19.189, "b": 3.889, "c": 9.392, "beta": 102.54}, "sites": [["Cs", "2a", 0, 0, 0], ["In", "2d", 0, 0.5, 0.5], ["In", "4i", 0.151, 0, 0.4343], ["In", "4i", 0.2097, 0, 0.84], ["S", "4i", 0.0819, 0, 0.6376], ["S", "4i", 0.2642, 0, 0.3472], ["S", "4i", 0.3331, 0, 0.0174], ["S", "4i", 0.4215, 0, 0.6942]], "relaxed_in": "r²SCAN", "starting_structure": "a calculated one from the Materials Project"}, "values": {"conductivity_W_per_m_K": 0.73, "conductivity_by_axis_W_per_m_K": {"a": 0.58, "b": 1.1, "c": 0.57}, "principal_conductivities_W_per_m_K": [0.55, 0.58, 1.1], "isotopically_pure_conductivity_W_per_m_K": 0.74, "conductivity_in_100_nm_grains_W_per_m_K": 0.69, "conductivity_by_axis_within_one_100_nm_grain_W_per_m_K": {"a": 0.55, "b": 1.0, "c": 0.51}, "frequency_below_which_heat_is_carried_in_100_nm_grains_cm-1": {"50%": 57, "90%": 206}, "percent_of_heat_by_the_lowest_three_branches_in_100_nm_grains": 36, "lattice_thermal_diffusivity_mm2_per_s": 0.46, "isochoric_heat_capacity_MJ_per_m3_K": 1.58, "heat_carriers": {"median_free_path_nm": 2.8, "median_speed_km_per_s": 1.7, "median_lifetime_ps": 1.9, "percent_of_heat_capacity_that_carries_half_the_heat": 2.7}, "frequency_below_which_heat_is_carried_cm-1": {"50%": 51, "90%": 199}, "percent_of_heat_by_frequency_cm-1": {"0 to 25": 27, "25 to 50": 22, "50 to 75": 16, "75 to 100": 12, "100 to 125": 6, "125 to 150": 4, "150 to 175": 1, "175 to 200": 2, "200 to 225": 4, "225 to 250": 3, "over 250": 4}, "percent_of_heat_by_branch": {"1": 8, "2": 20, "3": 12, "4": 4, "5": 5, "6": 3, "7 to 42": 48}, "modes_that_carry_the_most_heat": [{"branch": 3, "at": "q = (0, 1/15, 0)", "equivalent_wavevectors": 2, "frequency_cm-1": 25, "speed_km_per_s": 4.0, "lifetime_ps": 14, "percent_of_heat": 3.6}, {"branch": 2, "at": "q = (1/3, 0, −1/7)", "equivalent_wavevectors": 2, "frequency_cm-1": 14, "speed_km_per_s": 2.5, "lifetime_ps": 37, "percent_of_heat": 3.4}, {"branch": 2, "at": "q = (0, 1/15, 1/7)", "equivalent_wavevectors": 4, "frequency_cm-1": 18, "speed_km_per_s": 2.4, "lifetime_ps": 12, "percent_of_heat": 1.8}, {"branch": 2, "at": "q = (1/3, 0, 0)", "equivalent_wavevectors": 2, "frequency_cm-1": 11, "speed_km_per_s": 2.3, "lifetime_ps": 19, "percent_of_heat": 1.6}, {"branch": 2, "at": "q = (0, 0, 1/7)", "equivalent_wavevectors": 2, "frequency_cm-1": 10, "speed_km_per_s": 1.9, "lifetime_ps": 33, "percent_of_heat": 1.5}, {"branch": 2, "at": "q = (1/3, 1/15, 0)", "equivalent_wavevectors": 4, "frequency_cm-1": 20, "speed_km_per_s": 2.2, "lifetime_ps": 11, "percent_of_heat": 1.5}, {"branch": 3, "at": "q = (0, 0, 1/7)", "equivalent_wavevectors": 2, "frequency_cm-1": 19, "speed_km_per_s": 3.4, "lifetime_ps": 9.0, "percent_of_heat": 1.4}, {"branch": 3, "at": "q = (0, 1/15, 1/7)", "equivalent_wavevectors": 4, "frequency_cm-1": 28, "speed_km_per_s": 3.0, "lifetime_ps": 5.6, "percent_of_heat": 1.3}], "heat_capacity_weighted_anharmonic_linewidth_percent_of_frequency": 7.2, "cubic_forces_at_classical_thermal_displacements_percent_of_harmonic": 19, "four_phonon_percent_of_heat_carrying_phonons_scattering": 29, "tunnelling_percent_of_conductivity": 36}, "ground_state": {"method": "r²SCAN", "program": "dft", "energy_above_hull_meV_per_atom": 1, "magnetic_order": "none"}, "notes_on_the_results": {"notes": ["The direction of the lowest principal value lies 33° from the normal to a and b.", "The conductivity would be 34% higher without four-phonon scattering, and 1% lower in the relaxation-time approximation.", "Our own correction for the longest sound waves, which phono3py's mesh samples poorly, gives 6% of the conductivity.", "The grains' walls are taken to scatter every phonon. The conductivity in grains includes 0.27 W/(m K) of tunnelling, which was calculated again with the walls' scattering added to the modes' widths. The values by axis within one grain include tunnelling.", "Tunnelling isn't calculated again for the mean values without four-phonon scattering and with one isotope of each element, but is held at 0.27 W/(m K).", "By the fitted force constants, the lowest optical mode at Γ is 29 cm⁻¹, moving the atoms mostly along b, with 74% of its kinetic energy on In (40% on In3 and 32% on In2) and 22% on S (10% on S3); and the lowest mode of the waves that double the cell, at the zone-boundary point q = (1, 0, 0), is 13 cm⁻¹, moving the atoms mostly along b, with 68% of its kinetic energy on In (58% on In2), 17% on Cs and 15% on S (11% on S4). Under 40 cm⁻¹ the fit can be off by tens of cm⁻¹, and can hide a weak instability. A mode can be low because its atoms are heavy, so these shares needn't show which atom is held most loosely.", "At 300 K its phonons are strongly damped. Heat then also shifts their frequencies, which is left out, and can change the value by a third or more.", "In its harmonic spectrum, by frozen waves, a mode at Γ or on the zone's boundary is too soft, beside the calculation's noise, to be sure of its frequency or that it's real."]}, "run_times": {"this_property": ["Drawing of randomly displaced supercells: 1 s on 4 vCPUs (AMD EPYC).", "r²SCAN single point, 104 runs: from 5 s (56 atoms, 5 k-points) to 36 s (70 atoms, 18 k-points) on 16 vCPUs (AMD EPYC), summing to 23 min.", "r²SCAN DFPT permittivity and Born charges with their ground state (14 atoms, 60 k-points, further k-points of its own for the field's response): 26 s on 16 vCPUs (AMD EPYC).", "phono3py and FourPhonon, phonon Boltzmann transport with three-phonon scattering and randomly sampled four-phonon processes, after a fit of force constants to given forces (14 atoms, 630 three-phonon q-points): 5.5 min on 16 vCPUs (AMD EPYC).", "Together these used 7.7 vCPU-hours."]}}